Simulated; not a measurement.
{"material": "amorphous In₄₅Zn₃₂Ge₂₃ oxide", "nominal_atomic_percent": {"Ge": 9.37, "In": 18.33, "O": 59.27, "Zn": 13.03}, "how_its_cells_were_made": "The learned potential PET-MAD-S 1.6 cooled 6 melts of about 98 atoms (starting temperature 3500 to 4200 K) at 78 to 240 K/ps, with its pressure corrected to DFT's, to 45% of their starting temperature, and then to 300 K in a few ps. VASP, in r²SCAN+rVV10 without spin, then relaxed each glass's atoms and volume at 0 K. Springs kept the hot anions from pairing. So fast a quench leaves more disorder than a real glass has, and the composition may really crystallise or unmix.", "cell": "Number 3 of 6. One cell's values scatter about the glass's.", "atoms_in_the_cell": {"Ge": 10, "In": 18, "O": 60, "Zn": 13}, "structure": {"method": "A learned potential's quench, last relaxed in r²SCAN+rVV10 by our DFT code.", "cubic_cell_side_angstrom": 10.934, "positions_angstrom": {"Ge": [[1.57, 9.52, 7.04], [9.74, 5.09, 0.37], [8.02, 7.63, 7.88], [4.83, 2.79, 10.3], [9.39, 8.1, 0.77], [9.34, 0.12, 1.67], [10.23, 2.44, 8.26], [2.04, 4.8, 6.18], [4.92, 2.21, 4.16], [5.58, 8.0, 2.99]], "In": [[5.15, 5.88, 7.91], [7.57, 0.05, 7.12], [4.51, 9.63, 7.19], [2.26, 4.75, 0.0], [6.34, 5.24, 4.45], [0.38, 2.68, 3.9], [2.25, 10.0, 3.77], [5.0, 2.99, 7.16], [2.28, 1.24, 9.44], [1.13, 9.57, 0.8], [8.09, 2.94, 5.91], [4.23, 10.39, 1.2], [0.65, 6.72, 8.85], [7.67, 3.49, 9.27], [6.78, 10.89, 3.99], [9.78, 5.9, 6.02], [10.04, 10.21, 9.14], [0.64, 6.59, 3.3]], "O": [[1.16, 0.49, 4.85], [7.85, 0.68, 2.33], [6.5, 2.27, 10.59], [3.48, 4.65, 7.15], [2.2, 2.9, 3.0], [4.14, 3.96, 0.47], [3.01, 8.81, 0.29], [2.3, 0.02, 1.93], [9.97, 6.56, 1.47], [4.81, 3.9, 3.7], [2.4, 5.83, 4.73], [8.35, 4.76, 5.0], [5.12, 6.91, 4.3], [1.73, 8.45, 8.39], [0.97, 2.14, 8.01], [2.67, 10.88, 7.5], [4.0, 2.22, 8.79], [10.68, 1.14, 2.06], [6.65, 7.08, 8.84], [8.91, 0.0, 10.88], [1.58, 2.75, 10.87], [10.78, 4.8, 3.99], [6.64, 2.05, 4.66], [0.18, 5.22, 10.25], [8.49, 10.38, 5.26], [7.36, 5.56, 2.66], [6.96, 2.06, 7.55], [5.66, 4.17, 9.1], [4.04, 1.9, 5.66], [6.12, 4.62, 6.44], [9.6, 2.69, 9.89], [10.19, 7.45, 4.65], [5.9, 10.43, 6.01], [0.8, 10.92, 10.16], [4.24, 7.54, 7.13], [0.75, 5.69, 6.98], [1.49, 8.36, 2.62], [7.79, 7.84, 0.28], [4.81, 9.4, 9.19], [9.9, 9.36, 1.95], [5.25, 7.15, 1.47], [2.65, 6.28, 9.61], [9.89, 3.83, 1.55], [3.91, 1.27, 0.13], [2.51, 8.98, 5.62], [10.81, 9.83, 7.03], [1.5, 3.27, 5.66], [10.59, 8.42, 10.42], [9.75, 2.02, 5.07], [2.22, 5.77, 1.89], [4.17, 9.09, 3.02], [8.13, 5.12, 10.61], [4.9, 0.8, 3.11], [7.78, 7.34, 6.18], [8.11, 9.36, 8.43], [7.05, 8.83, 3.43], [9.25, 3.76, 7.56], [6.12, 9.96, 0.71], [9.41, 0.89, 7.86], [9.58, 6.84, 8.07]], "Zn": [[3.54, 7.24, 5.39], [2.63, 1.95, 1.47], [9.03, 4.76, 3.12], [10.73, 2.33, 0.51], [8.56, 8.46, 4.74], [6.87, 6.12, 0.91], [10.27, 0.22, 5.57], [3.4, 8.07, 9.46], [3.21, 7.41, 1.6], [7.0, 0.65, 0.44], [6.38, 8.77, 10.14], [2.14, 1.54, 6.23], [3.09, 4.58, 3.18]]}}, "density": {"method": "The volume that VASP's r²SCAN+rVV10 gave after the learned potential's quench.", "known_error": "It was 4% from the measured density (root mean square) in 45 oxide glasses and dense films.", "g_per_cm3": 5.85}, "thermal_conductivity": {"method": "Calculated by the harmonic theory of Allen and Feldman, in r²SCAN+rVV10 without spin, by our plane-wave PAW DFT code. That relaxed the cell's atoms again at its volume, to 0.003 eV/Å, and found its force constants by perturbation theory, at 500 eV and Γ. They were interpolated to 4×4×4 wavevectors, with the long-ranged forces of the Born charges. A mode's diffusivity sums its couplings to the others by the heat flux, and we gave that sum's delta function a Gaussian's standard deviation of 0.96 meV, which is four spacings of the lower half of the modes. The modes have Bose–Einstein statistics, and the structure is frozen at every temperature. Anharmonicity, the long free paths of sound waves, any electrons' heat and a film's interfaces are left out.", "known_error": "It usually reads low, and it failed its check on films. For about 55 bulk oxide glasses at room temperature, it gave a median 0.8 of the measured value, and 0.65 to 1.1 for eight in ten. About a quarter of those were measured as diffusivities, which we multiplied by our own heat capacities. For 19 oxide and nitride films the median was 0.8 too, but that range was 0.5 to 1.6, and it predicted the changes between one laboratory's films no better than assuming none. In–Zn and In–Ga–Zn oxides read 0.45 to 0.75, and no oxide of Hf or Zr could be checked. Other temperatures are nearly unchecked, and the cold values can be much lower still, as Si₃N₄'s was at 100 K.", "at_300_k_w_per_m_k": 0.702, "along_x_y_and_z_at_300_k_w_per_m_k": [0.757, 0.694, 0.655], "by_temperature_w_per_m_k": {"100 K": 0.428, "150 K": 0.543, "200 K": 0.617, "250 K": 0.667, "300 K": 0.702, "400 K": 0.744, "500 K": 0.768, "600 K": 0.781}}, "dielectric_response": {"method": "Perturbation theory in r²SCAN+rVV10 by our DFT code, on a shifted 2×2×2 mesh, with the ions' part from the harmonic modes at Γ. One soft mode can dominate that part in a cell.", "known_error": "These weren't themselves checked against measurements. In 356 oxide cells both constants were a median 2% above those of a method in VASP, whose static constant erred by about 25% against measured oxides. That one was 1.6 to 1.8 times too high for five of nine films with much La or Zr, and only 0.4 to 0.6 of the four highest measured constants, those of Nb₂O₅, SrTa₂O₆, LaLuO₃ and a bismuth borate.", "electronic_dielectric_constant": 3.98, "static_dielectric_constant": 12.7, "mean_born_charges_e": {"Ge": 3.28, "In": 3.26, "O": -1.99, "Zn": 2.14}}, "notes_on_the_results": {"remarks": ["1 of the 6 melts showed Bragg peaks at first, and ended amorphous only when cooled again, faster."]}, "run_times": ["r²SCAN+rVV10 relaxation, perturbation theory with a field and Allen–Feldman sums in our DFT code (101 atoms): 795 s on 16 vCPUs (AMD EPYC)."]}